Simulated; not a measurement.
{"formula": "Sr2MnNbO6", "space_group": "C2/c", "property": "magnetic ordering temperature, exchange couplings and magnons", "method": {"name": "r²SCAN+U (U = 1.7 eV on Mn) fit to collinear orders' energies, with a classical Monte Carlo", "program": "The DFT code and UppASD 6.0.2", "known_error": "On oxides and fluorides with a U it was mostly too low, and came within a quarter of the measured ordering temperature for 7 of 9 in our first test but only 1 of 11 in a second, where it gave 0.1 to 2 times the measured one, and it was far too high for a ferromagnetic iodide."}, "notes": ["The couplings are from the energies of collinear orders, with the relaxed crystal held. 14 runs were made, in cells of up to 40 atoms. The k-meshes have 16 to 32 points.", "The magnons are from linear spin-wave theory without anisotropy.", "The Curie–Weiss temperature is much rougher than an ordering temperature, and can have the wrong sign where couplings compete.", "A coupling's neighbours are the number of such pairs that an atom of its first site has, on average.", "With the same couplings, quantum spins S would have mean-field and Curie–Weiss temperatures (S + 1)/S times as large as these classical ones.", "With a U the couplings and magnons may still be too strong. Classical spins order too low, which can hide that in the temperature.", "The remaining notes are on the crystal's structure and ground state.", "In our tests on oxides, the gap in r²SCAN with a U missed measured ones by 0.5 eV on average, and was about as often too wide as too narrow.", "r²SCAN+U can choose the wrong magnetic order, or give one to a crystal that really has none."], "structure": {"cell": {"a": 9.637, "b": 5.678, "c": 9.622, "beta": 107.59}, "sites": [["Sr", "8f", 0.1249, 0.2506, 0.6253], ["Mn", "4c", 0.25, 0.25, 0], ["Nb", "4e", 0, 0.2602, 0.25], ["O", "8f", 0.1049, 0.0307, 0.3872], ["O", "8f", 0.1144, 0.4778, 0.8832], ["O", "8f", 0.1519, 0.2729, 0.1484]], "relaxed_in": "r²SCAN+U (U = 1.7 eV on Mn)", "starting_structure": "a calculated one from the Materials Project"}, "values": {"neel_temperature_K": 44, "mean_field_temperature_K": 84, "curie_weiss_temperature_K": 10, "model_keeps_the_order": true, "magnon_bandwidth_meV": 20, "fastest_magnon_speed_km_per_s": 7.8, "slowest_magnon_speed_km_per_s": 0.99, "mean_spins_with_what_they_induce_μB": {"Mn": 4.0}, "chief_couplings": [{"pair": "Mn–Mn", "distance_Å": 5.59, "neighbours": 2, "spins": "opposed", "J_meV": -1.51}, {"pair": "Mn–Mn", "distance_Å": 5.59, "neighbours": 2, "spins": "opposed", "J_meV": -1.16}, {"pair": "Mn–Mn", "distance_Å": 5.59, "neighbours": 4, "spins": "opposed", "J_meV": -1.06}, {"pair": "Mn–Mn", "distance_Å": 5.68, "neighbours": 2, "spins": "parallel", "J_meV": -0.92}, {"pair": "Mn–Mn", "distance_Å": 5.68, "neighbours": 2, "spins": "parallel", "J_meV": -0.8}, {"pair": "Mn–Mn", "distance_Å": 7.77, "neighbours": 2, "spins": "parallel", "J_meV": 7.81}]}, "ground_state": {"method": "r²SCAN+U", "program": "dft", "energy_above_hull_meV_per_atom": 0, "magnetic_order": "antiferromagnetic"}, "notes_on_the_results": {"notes": ["They are fitted to E = −Σ J e·e over pairs of unit vectors, so a positive J favours parallel spins. There are 6 couplings, out to 7.8 Å, which take in those of longer bonds. The fit misses the energies by 0.15 meV per spin, where those energies span 19 meV per spin.", "All of one atom's couplings add up to: Mn +21.8 meV. In such a sum each counts as positive where it favours this order. In the model, parallel spins lie 9.6 meV per spin above this order, with the structure held.", "In the model this order is stable against every small turn, so no spiral, canting or other order lies lower."]}, "run_times": {"this_property": ["r²SCAN+U single point, 13 runs (spin-polarised): from 6 s (20 atoms, 32 k-points) to 45 s (40 atoms, 16 k-points) on 16 vCPUs, summing to 4.9 min.", "r²SCAN+U single point (20 atoms, 32 k-points, spin-polarised): 17 s on 4 vCPUs (Intel Xeon).", "UppASD, classical Heisenberg Monte Carlo temperature scan with the model's ground state and spin waves (4 spins and 28 couplings per cell, supercells of some thousands of spins): 21 s on 16 vCPUs (AMD EPYC).", "Together these used 85 vCPU-minutes."]}}